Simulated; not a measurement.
{"formula": "NbAsO4", "space_group": "P-1", "property": "relaxed structure and formation energy", "method": {"name": "r²SCAN", "program": "dft", "known_error": "On oxides and halides in our tests, it missed measured formation enthalpies by 0.07 eV per atom and volumes by 1% on average. Its competing phases and elements may have used any of our builds. Put on one zero, their energies agreed within 0.13 meV per atom in nine of ten, but about one magnetic run in fifty ended in another state."}, "notes": ["A learned potential took the relaxation's first steps, and DFT finished it. No distortion of lower symmetry was looked for, except any that an order of spins or orbitals brings, so the crystal may be unstable against one.", "The hull is built from a list of measured and predicted phases of these elements, in the same method. Most of those were relaxed by a learned potential and then loosely by DFT, which in a few left the potential's cell as it was.", "In our tests the cohesive energies of 22 transition metals missed by 0.4 eV per atom on average, and a compound carries its elements' errors in proportion.", "A label such as Nb1 counts that element's sites, in the structure's order.", "The formation energy is relative to bcc Nb, black As (not its usual form) and O₂ molecules.", "The gap in r²SCAN is typically 20 to 30% too narrow, by our tests."], "values": {"formation_energy_eV_per_atom": -2.193, "energy_above_hull_meV_per_atom": 19, "cohesive_energy_eV_per_atom": 5.64, "band_gap_eV": 2.61, "gap_is_direct": true, "least_direct_gap_eV": 2.61, "density_g_per_cm3": 4.65, "volume_Å3_per_atom": 13.79, "magnetic_order": "none", "dimensions_of_bonding": 3, "is_polar": false, "nearest_neighbours_Å": {"As–O": 1.76, "Nb–O": 1.8}, "neighbours": {"Nb1": "6 O at 1.84 to 2.33 Å [NbO₆ octahedron, uneven bonds, angles 81 to 102°]", "Nb2": "6 O (5 at 1.80 to 2.01 and 1 at 2.56 Å) [NbO₆ octahedron, uneven bonds, angles 67 to 106°]", "As1 and As2": "3 O at 1.76 to 1.92 Å [AsO₃ trigonal pyramid]", "O1": "2 As at 1.86 and 1.92 Å (123° apart) and 1 Nb at 2.33 Å", "O2, O6 and O8": "1 As at 1.76 to 1.77 Å and 1 Nb at 1.95 to 1.98 Å (As–O–Nb 114 to 137°)", "O3 and O7": "2 Nb at 1.84 to 2.01 Å (144 to 149° apart)", "O4": "1 As at 1.85 Å and 2 Nb at 1.94 and 2.56 Å", "O5": "2 Nb at 1.80 and 2.12 Å (171° apart)"}, "shortest_distances_of_other_pairs_Å": {"Nb–Nb": 3.67}, "lowest_mixture_of_other_formulas": [{"formula": "Nb2O5", "space_group": "C2/c", "share_of_atoms": 0.583, "formation_energy_eV_per_atom": -2.889, "structure_is_from": "the Materials Project"}, {"formula": "As2O3", "space_group": "P2_1/c", "share_of_atoms": 0.417, "formation_energy_eV_per_atom": -1.265, "structure_is_from": "the Materials Project"}], "energy_above_that_mixture_meV_per_atom": 19}, "structure": {"cell": {"a": 5.44, "b": 7.594, "c": 8.227, "alpha": 102.59, "beta": 91.48, "gamma": 92.86}, "sites": [["Nb", "2i", 0.2337, 0.3371, 0.1951], ["Nb", "2i", 0.2465, 0.3322, 0.6696], ["As", "2i", 0.1289, 0.8604, 0.1378], ["As", "2i", 0.2952, 0.8779, 0.6698], ["O", "2i", 0.0219, 0.9211, 0.8133], ["O", "2i", 0.0647, 0.8068, 0.3305], ["O", "2i", 0.0707, 0.551, 0.7463], ["O", "2i", 0.1483, 0.2784, 0.9586], ["O", "2i", 0.2696, 0.3367, 0.4522], ["O", "2i", 0.3979, 0.1024, 0.6756], ["O", "2i", 0.4449, 0.5385, 0.2144], ["O", "2i", 0.4875, 0.161, 0.1796]], "relaxed_in": "r²SCAN", "before_relaxation": {"source": "a guess, made by putting other elements into another crystal's structure, and relaxing or resizing it with learned potentials", "space_group": "P-1", "cell": {"a": 5.456, "b": 7.65, "c": 8.129, "alpha": 101.51, "beta": 91.24, "gamma": 92.58}, "sites": [["Nb", "2i", 0.2358, 0.3359, 0.196], ["Nb", "2i", 0.2456, 0.3426, 0.675], ["As", "2i", 0.1293, 0.8558, 0.1354], ["As", "2i", 0.3012, 0.8915, 0.6694], ["O", "2i", 0.0235, 0.9282, 0.8125], ["O", "2i", 0.0637, 0.7949, 0.3292], ["O", "2i", 0.0754, 0.5619, 0.7486], ["O", "2i", 0.148, 0.2814, 0.9571], ["O", "2i", 0.2765, 0.3449, 0.4553], ["O", "2i", 0.4039, 0.1147, 0.6803], ["O", "2i", 0.4448, 0.5328, 0.2094], ["O", "2i", 0.4795, 0.1547, 0.1811]]}}, "notes_on_the_results": {"notes": ["Through its 6 O, Nb1 shares corners with 4 Nb (Nb–O–Nb 144 to 171°) and 4 As. Through its 6 O, Nb2 shares an edge with 1 As, and corners with 4 Nb (Nb–O–Nb 144 to 171°) and 1 As. Through its 3 O, As1 shares an edge with 1 Nb, and corners with 2 Nb and 1 As (As–O–As 123°). Through its 3 O, As2 shares corners with 3 Nb and 1 As (As–O–As 123°).", "Another structure of this formula, one from the Materials Project in space group Pna2_1, lies 13 meV per atom above the crystal.", "No moments survive from a start with parallel spins.", "The band gap is direct, at Γ."]}, "run_times": {"relaxation_and_ground_state": ["The learned potential PET-MAD, first guess at the structure, which DFT may not use (24 atoms): 13 s on 4 vCPUs (AMD EPYC).", "r²SCAN single point, 2 runs (24 atoms): 12 s (30 k-points, spin-polarised) and 25 s (120 k-points) on 16 vCPUs (Intel Xeon).", "r²SCAN relaxation (24 atoms, 30 k-points, 8 steps): 22 s on 16 vCPUs (Intel Xeon).", "r²SCAN single point with band energies, 2 runs (24 atoms, 30 k-points): 12 s (bands at 30 k-points) and 25 s (bands at 139 k-points) on 16 vCPUs (Intel Xeon).", "Together these used 26 vCPU-minutes."]}}